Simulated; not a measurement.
{"formula": "HfO2", "space_group": "P4_2/nmc", "property": "band gap under pressure", "method": {"name": "r²SCAN, from cells of slightly less and more volume with the shape and atoms relaxed, at 0 K", "program": "dft", "known_error": "In our tests of r²SCAN on nine mostly stiff crystals without moments, the gap's dE/d ln V was on average 1.0 eV from the measured one and its dE/dP 7 meV per GPa, though a soft crystal's error per GPa can be many times that."}, "notes": ["The slopes leave out spin–orbit coupling, which can change them.", "The remaining notes are on the crystal's structure and ground state.", "The gap in r²SCAN is typically 20 to 30% too narrow, by our tests."], "caution": "Some of these results are doubtful; see the notes after them.", "values": {"gap_slope_with_pressure_meV_per_GPa": null, "gap_slope_with_log_volume_eV": null, "least_direct_gap_slope_with_log_volume_eV": -0.29, "hydrostatic_bulk_modulus_GPa": 194}, "measured": ["Measured on HfO2 (PbCl2 type, Pnma): bulk modulus 340 GPa."], "structure": {"origin_choice": 2, "cell": {"a": 3.577, "c": 5.202}, "sites": [["Hf", "2a", 0.75, 0.25, 0.75], ["O", "4d", 0.25, 0.25, 0.0539]], "relaxed_in": "r²SCAN", "starting_structure": "a calculated one from the Materials Project"}, "ground_state": {"method": "r²SCAN", "program": "dft", "energy_above_hull_meV_per_atom": 48, "band_gap_eV": 5.27, "band_gap_with_spin_orbit_eV": 5.27, "magnetic_order": "none"}, "notes_on_the_results": {"notes": ["With 2% less and more volume (steps of 0.02 in ln V), and the shape and atoms relaxed, the pressure changes by +4.09 and −3.67 GPa, which is a bulk modulus of 194 GPa. Each 1% of volume changes a by 0.24% and c by 0.51%.", "The r²SCAN gap changes by −27 meV when squeezed and by −1 meV when stretched. Those make no single slope, as the top of the valence bands moves to another k-point when squeezed. The squeezed side alone gives a dE/d ln V of 1.33 eV and the stretched side −0.06, and neither counts as a result.", "The least direct gap changes by +6 meV when squeezed and by −6 meV when stretched, so its dE/d ln V is −0.29 eV and its dE/dP is 1.5 meV per GPa.", "A slope of under 1 eV in the volume is within the method's error, so even its sign is unsure.", "The remaining notes are on the crystal's structure and ground state.", "The crystal lies 48 meV per atom above another structure of this formula, a measured one (COD 1528988) in space group P2_1/c."]}, "run_times": {"this_property": ["r²SCAN relaxation in a fixed cell, 5 runs (6 atoms, 576 k-points): from 7 s (1 step) to 17 s (4 steps) on 4 vCPUs (AMD EPYC), summing to 60 s.", "r²SCAN single point with band energies, 3 runs (6 atoms, 150 k-points, bands at 39 k-points): 2 to 3 s each on 4 vCPUs (AMD EPYC), summing to 8 s.", "Together these used 4.5 vCPU-minutes."]}}